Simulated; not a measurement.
{"formula": "LaNiC2", "space_group": "Amm2", "property": "sound speeds, the Debye temperature, and rough estimates of the thermal conductivity", "method": {"name": "Christoffel's equation for sound, starting from the crystal as relaxed in RPBE", "program": "dft", "run_in": "RPBE", "by_quantity": ["Debye temperature, longitudinal speed of sound, transverse speed of sound: RPBE, from the elastic constants"], "in_general": "The elastic constants, from strained cells in the ground state's own method, give the speeds and the Debye temperature. Cahill's model gives the conductivity of a glass, and Slack's formula a rough one for the crystal, with no scattering calculated and the anharmonicity guessed from Poisson's ratio. In our test on 51 measured crystals, with r²SCAN's elastic constants, Slack's was typically off by a factor of 2.6, either way. The ground state's own program gives the stresses. Our own scripts fit the elastic constants to them, and apply the published formulas."}, "structure": {"cell": {"a": 4.031, "b": 4.598, "c": 6.19}, "sites": [["La", "2a", 0, 0, 0], ["Ni", "2b", 0.5, 0, 0.387], ["C", "4e", 0.5, 0.1485, 0.6987]], "relaxed_in": "RPBE", "starting_structure": "a calculated one from the Materials Project"}, "values": {"longitudinal_sound_speed_of_a_polycrystal_in_km/s": 5.85, "shear_sound_speed_of_a_polycrystal_in_km/s": 3.36, "Debye_mean_of_the_sound_speeds_in_km/s": 3.7, "highest_sound_speed_in_any_direction_in_km/s": 6.61, "lowest_sound_speed_in_any_direction_in_km/s": 3.03, "acoustic_impedance_of_a_polycrystal_in_MRayl": 37.5, "Debye_temperature_from_the_elastic_constants_in_K": 454, "least_lattice_thermal_conductivity_at_300_K_by_Cahill's_model_in_W/(m_K)": 1.03, "lattice_thermal_conductivity_at_300_K_by_Slack's_formula_in_W/(m_K)": null}, "notes_on_the_results": {"notes": ["Sound, from the elastic constants by the DFT code's RPBE: in a polycrystal 5.85 km/s lengthwise and 3.36 in shear, from a bulk modulus of 123 GPa, a shear modulus of 72.3 GPa and a density of 6.42 g/cm³. Its acoustic impedance is 37.5 MRayl.", "The three waves' speeds in km/s are 5.17, 3.31 and 3.03 along a; 6.55, 3.91 and 3.03 along b; 5.82, 3.91 and 3.31 along c. Over all directions they range from 3.03 to 6.61.", "Debye temperature: 454 K, from a mean speed of 3.70 km/s, which is over the single crystal's directions and weights the slowest waves most.", "Cahill's model gives 1.03 W/(m K) at 300 K for the conductivity that its lattice would have as a glass, which is roughly the least that it could have.", "In RPBE it is a metal, whose electrons carry and scatter heat, so Slack's estimate is left out."]}, "run_times": {"this_calculation": ["RPBE relaxation in a fixed cell for the elastic constants, 6 runs (4 atoms, 6,498 k-points): from 63 s (5 steps) to 90 s (7 steps) on 16 vCPUs (AMD EPYC), summing to 7.7 min."]}}